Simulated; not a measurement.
{"step": "Mo(NH2)F* + H* → Mo(NH2)* + HF*", "face": "β-Mo₂N(001)", "about": "Part of a network of reactions for the thermal atomic layer deposition of Mo2N on itself. The slab was cut from the crystal at rev-vdW-DF2's lattice (a = 4.244, c = 7.987 Å), and is 10.3 Å thick, with its lowest 67% of atoms held and Mo and N outermost. In rev-vdW-DF2 it had the lowest surface energy of 12 endings with the film's own formula, of 8 low-index faces that aren't polar, each in its smallest cell. In rev-vdW-DF2's tests of this slab with Cl, CO and an adatom, a finer k-mesh than the energies' moved an energy of adsorption by up to 0.03 eV (1.3%), a wider cell (where the site was the same) by 0.01 eV (0.4%), and more held layers by 0.01 eV (0.6%), where the percentages are of those energies' mean size. In rev-vdW-DF2 3.5% of the bulk crystal's phonon modes are imaginary, down to 125i cm⁻¹, so it may distort, though this slab didn't. By that functional's static energies this ending would take up more N wherever the film is stable, so a lone fragment here binds to a face that would probably be partly covered. Vibrations are taken on a rigid slab, so by the reduced mass the stretch of a bond to one of its N, other than H's, can be a quarter or more too low. The film is taken to be this form of the crystal, though it may grow in another, or be amorphous.", "method": "Plane-wave PAW DFT in our DFT code. rev-vdW-DF2 made the structures and vibrations, from starts that learned potentials proposed, and r²SCAN+rVV10, optB88-vdW and RPBE are single points on those structures. optB88-vdW is close kin to rev-vdW-DF2, so their agreement shows little, and RPBE has no dispersion, so it binds large fragments too weakly. A star marks what is adsorbed. Each fragment is alone in its cell on a clean face, where a film that grows is crowded and rough. Energies are electronic, with no zero-point energy unless they say so. The slab is Mo72N36, with its lowest 72 atoms held, in a cell of 1.08 nm² by 27.5 Å, with a dipole correction. Its k-mesh is 2×2 shifted for structures and 3×3 shifted for energies, which are extrapolated from a Gaussian smearing of 0.2 eV. Each energy had a search for lower electronic states. rev-vdW-DF2's also tested for a magnet, and the other methods have spin only where it found one. Wavenumbers are with the slab held still, so by the reduced mass the stretch of a bond to one of its atoms is too low, by up to about half where that atom is much the lighter. Reactants and products are each at their lowest found, and apart, from runs that aren't among those timed here. Atoms count as bonded within 1.22 times the sum of their covalent radii plus 0.1 Å, and hollows of different stacking aren't told apart.", "search": "The learned potential PET-MAD began 36 scans and 80 guesses with the bonds half made, and refined the lowest. Another learned potential climbed from 32 copies of the lowest tops. DFT tried 3 of the lowest paths, and a lower one may exist. Moves between sites and conformers are taken to be faster than the step. One calculator jumped between all these structures, which is the likely cause of any warning on its trajectory's energy.", "known_errors": ["Against 15 barriers of small molecules on Ru, Rh, Ir and NiAl, derived from measurements (three are those of functionals that match molecular beams, one of them RPBE), the mean absolute error was 0.41 eV (46% of the mean size) in rev-vdW-DF2, 0.50 (55%) in r²SCAN+rVV10, 0.35 (39%) in optB88-vdW and 0.16 (18%) in RPBE. On average rev-vdW-DF2 put the 7 from the gas 0.56 eV (77%) too low, the 5 splittings on the surface 0.29 eV (31%) too low and the 3 recombinations 0.28 eV (22%) too high. In rev-vdW-DF2, 29 differences between them of over 0.2 eV (0.87 on average) were 58% off, and 86% had the right sign. So rev-vdW-DF2 missed our pass mark (0.2 eV and 25%, with differences under 50% off and 85% right in sign). RPBE met it. Trends between faces are barely tested. No measured case had a halogen, a precursor or a large ligand, or was on Mo or a silicide.", "In all 26 whole reactions that were checked against tabulated enthalpies (of metal halides, carbonyls and RuO₄), all four methods put the way from the gaseous precursor to the film too far uphill, by a mean 1.6 to 1.9 eV a molecule (47% to 57% of the mean size). Their spread doesn't show this error, and how it's shared among the steps is unknown.", "A random 162 steps were searched again on PET-MAD alone, about three times as hard and from another seed. In rev-vdW-DF2 its top was over 0.1 eV lower (about 14% of a typical barrier) in 24, and that much higher in 11. Only 10 of the lower ones were converged saddles that lead to the products, and those were at most 0.5 eV lower.", "As a test of the program alone, VASP made r²SCAN+rVV10 single points on the same structures for 1099 steps of smaller fragments without spin. Its barriers differed from our DFT code's by a mean 0.004 eV (0.6% of their mean size), and by at most 0.03."], "outcome": "The top is a saddle that was converged on DFT's forces, with a negative curvature along its mode. DFT relaxations from its two sides gave the structures before and after it. Those could stop at 0.05 eV/Å, so either may be a shelf and no true minimum. It's the highest point of a path of several stages, not all of which DFT followed.", "top_above_the_reactants_eV": {"rev-vdW-DF2": 2.28, "r²SCAN+rVV10": 2.36, "optB88-vdW": 2.34, "RPBE": 2.02, "range": "0.34 eV, 15% of their mean size (0.08 eV without RPBE)"}, "reaction_energy_eV": {"rev-vdW-DF2": 2.21, "r²SCAN+rVV10": 2.24, "optB88-vdW": 2.27, "RPBE": 2.14, "range": "0.13 eV, 6% of their mean size (0.06 eV without RPBE)", "signs": "agree"}, "rates": {"about": "By transition-state theory, at kT/h over the highest in free energy of the top and the two sides, with no tunnelling, diffusion or count of equivalent paths. Where two fragments meet, a constant is per site, and is to be multiplied by both coverages. The adsorbate's atoms vibrate harmonically on a rigid slab, with imaginary modes and those under 50 cm⁻¹ raised to that, which understates the entropy of what is loosely bound.", "°C": [200, 300, 400], "forward": {"rev-vdW-DF2_zero_point_change_to_the_top_eV": 0.08, "rev-vdW-DF2_prefactor_over_the_top_at_300_°C_per_s": "7.9e+13", "log10_rate_constant_per_s": {"rev-vdW-DF2": [-11.3, -6.9, -3.7], "r²SCAN+rVV10": [-12.2, -7.5, -4.3], "optB88-vdW": [-11.9, -7.3, -4.1], "RPBE": [-9.6, -5.4, -2.4], "range": [2.6, 2.1, 1.9], "range_without_RPBE": [0.9, 0.6, 0.6]}}, "backward": {"rev-vdW-DF2_zero_point_change_to_the_top_eV": 0.0, "rev-vdW-DF2_prefactor_over_the_top_at_300_°C_per_s": "7.3e+12", "log10_rate_constant_per_s": {"rev-vdW-DF2": [12.0, 12.2, 12.3], "r²SCAN+rVV10": [11.5, 11.8, 12.0], "optB88-vdW": [12.1, 12.3, 12.4], "RPBE": [13.0, 13.1, 13.1], "range": [1.5, 1.3, 1.1], "range_without_RPBE": [0.6, 0.5, 0.4]}}}, "in_rev-vdW-DF2": {"apart": {"Mo(NH2)F*": "Mo to 4 Mo; F to 1 Mo; N to 1 Mo", "H*": "H to 4 Mo", "Mo(NH2)*": "Mo to 5 Mo and 1 N; N to 1 Mo", "HF*": "F to 1 Mo"}, "along_the_path": {"before": {"eV_against_the_top_on_the_structures_mesh": -0.2, "parting_Mo1–F2_Å": 2.35, "forming_F2–H6_Å": 0.99, "bonded": "Mo to 5 Mo and 1 N; N to 1 Mo"}, "top": {"eV_against_the_top_on_the_structures_mesh": 0.0, "parting_Mo1–F2_Å": 3.58, "forming_F2–H6_Å": 0.97, "bonded": "Mo to 5 Mo and 1 N; N to 1 Mo"}, "after": {"eV_against_the_top_on_the_structures_mesh": -0.16, "parting_Mo1–F2_Å": 3.88, "forming_F2–H6_Å": 0.99, "bonded": "Mo to 5 Mo and 1 N; F to 1 Mo; N to 1 Mo"}}, "at_the_top": {"bonds_to_the_slab_Å": {"Mo1–Mo(s)": [2.3, 2.57, 2.7, 2.99, 3.21], "Mo1–N(s)": [2.59], "N3–Mo(s)": [2.18]}, "own_bonds_Å": {"Mo1–N3": 2.11, "N3–H4": 1.03, "N3–H5": 1.02, "F2–H6": 0.97}, "bader_charge_e": -0.19, "bader_charges_e": {"Mo1": 0.46, "F2": -0.76, "N3": -1.19, "H4": 0.36, "H5": 0.36, "H6": 0.59}, "work_function_eV": {"clean": 4.15, "with_it": 4.2}, "d_band_centre_of_the_bonded_atoms_when_clean_eV": -0.33, "largest_move_of_a_slab_atom_Å": 0.32, "wavenumbers_cm-1": "40i 21 102 107 135 167 223 345 378 459 510 613 696 710 1490 3177 3328 3420", "structure_Å": "Mo1 0.00 0.00 1.10; F2 2.14 2.35 2.75; N3 0.94 -1.68 1.95; H4 1.80 -1.46 2.46; H5 0.44 -2.41 2.47; H6 2.36 2.13 1.83; Mo(s) -0.20 -0.63 -2.03; Mo(s) -1.69 -2.05 -0.26; Mo(s) 1.50 0.94 -0.36; N(s) -0.23 2.32 -0.02; Mo(s) -1.99 0.94 -0.23; Mo(s) 1.19 -2.05 -0.18"}}, "notes": ["In RPBE the top lies below the reactants or the products, so the barrier is only the rise to the higher of those."], "run_times": ["a search for a fragment's poses with the learned potential PET-MAD (113 atoms): 716 s on 16 vCPUs (Intel Xeon).", "a search for a step's saddles with the learned potential PET-MAD (114 atoms): 4,237 s on 16 vCPUs (AMD EPYC).", "rev-vdW-DF2 search for a saddle and its ends in our DFT code, with the learned potential PET-MAD choosing the steps, 2 runs (114 atoms): 1,479 to 1,690 s each on 16 vCPUs (AMD EPYC, Intel Xeon).", "rev-vdW-DF2 relaxation of a slab in our DFT code (108 atoms): 56 s on 16 vCPUs (AMD EPYC).", "rev-vdW-DF2 single point on a slab in our DFT code, with a search for lower electronic states, 3 runs (108 to 114 atoms): 31 to 1,487 s each on 16 vCPUs (AMD EPYC, Intel Xeon).", "r²SCAN+rVV10 single point on a slab in our DFT code, with a search for lower electronic states, 2 runs (108 to 114 atoms): 227 to 443 s each on 16 vCPUs (AMD EPYC, Intel Xeon).", "optB88-vdW single point on a slab in our DFT code, with a search for lower electronic states, 2 runs (108 to 114 atoms): 82 to 95 s each on 16 vCPUs (AMD EPYC, Intel Xeon).", "RPBE single point on a slab in our DFT code, with a search for lower electronic states, 2 runs (108 to 114 atoms): 71 to 122 s each on 16 vCPUs (AMD EPYC, Intel Xeon).", "searches for saddles and their ends with a learned potential, and not DFT (114 atoms): 22 s on one shared H100.", "rev-vdW-DF2 force constants of an adsorbate by finite differences in our DFT code (114 atoms): 704 s on 16 vCPUs (AMD EPYC)."]}